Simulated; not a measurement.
{"formula": "CsUVO6", "space_group": "P2_1/c", "property": "surface energy and band edges", "of": {"face": "(0 0 1)", "termination": "O, with V at 0.62 Å beneath it as cut"}, "method": {"name": "r²SCAN on a slab, with HSE06 for the band edges that are marked so", "program": "dft", "known_error": "In our tests on ten faces, ionisation energies were on average 0.4 eV off in HSE06 and 0.8 in r²SCAN, and up to 1.1 and 1.7 too low (MgO), and seven faces' affinities 0.3 and 0.4 eV off on average, and up to 0.9 and 1.2; the surface energy is untested."}, "notes": ["The band edges are the crystal's own, and leave out the face's states in the gap.", "The cut isn't flat, but goes round some atoms.", "The cut breaks 6.4 Cs–O (3.13 to 3.24 Å), 3.2 U–O (2.35 Å) and 3.2 V–O (1.89 Å) bonds per nm², for the two new faces together.", "The slab is bare and stoichiometric. A learned potential (PET-OMat) chose its cut and starting positions, from which r²SCAN relaxed it, with its middle held. A reconstruction may have been missed.", "The remaining notes are on the crystal's structure and ground state.", "Where empty 5f levels set the gap, that in r²SCAN can be far narrower than a hybrid functional's, and we haven't tested it against measurement.", "With spin–orbit coupling a gap in r²SCAN is usually too narrow, so it needn't be nearer the real one than the gap without."], "caution": "The crystal's structure or ground state is in some doubt; see the notes after the results.", "values": {"surface_energy_J_per_m2": 0.53, "ionisation_energy_eV": 7.06, "electron_affinity_eV": 4.63, "ionisation_energy_hse06_eV": 7.94, "electron_affinity_hse06_eV": 4.03, "gap_at_face_eV": 2.3, "filled_surface_states_above_valence_top_eV": 0.13, "tensile_surface_stress_averaged_over_directions_N_per_m": 0.0, "outer_atoms_move_out_from_slab_middle_A": {"O": -0.15}}, "structure": {"cell": {"a": 7.443, "b": 8.424, "c": 10.529, "beta": 105.81}, "sites": [["Cs", "4e", 0.0378, 0.2306, 0.3641], ["U", "4e", 0.4873, 0.021, 0.1806], ["V", "4e", 0.3963, 0.6481, 0.9439], ["O", "4e", 0.1762, 0.6327, 0.9301], ["O", "4e", 0.2403, 0.0639, 0.1236], ["O", "4e", 0.2667, 0.023, 0.7613], ["O", "4e", 0.4234, 0.7091, 0.7841], ["O", "4e", 0.466, 0.0595, 0.3938], ["O", "4e", 0.4682, 0.6566, 0.5055]], "relaxed_in": "r²SCAN", "starting_structure": "a measured one from the Crystallography Open Database", "slab": {"atoms": 108, "thickness_A": 30.4, "surface_cell": {"a": 7.44, "b": 8.42, "gamma": 90.0}}}, "ground_state": {"method": "r²SCAN", "program": "dft", "energy_above_hull_meV_per_atom": 0, "magnetic_order": "none"}, "notes_on_the_results": {"notes": ["The band edges in HSE06 rest on its gap for the crystal, of 3.91 eV. Spin–orbit coupling, which is left out, may narrow this gap, as it does those of UO₃'s forms by 0.4 to 1.0 eV (Wei et al., 2025). Without it, HSE06's gaps for four of those are 0.3 to 1.3 eV wider than the measured ones. A uranyl group also absorbs light from about 2.5 eV (Skrodzki et al., 2018, Sci. Rep. 8, 11629), by an excitation within the group, which a band gap leaves out.", "The values leave out spin–orbit coupling, which takes the crystal's gap from 2.43 to 2.06 eV, and can move both band edges.", "Another cut of this face gives 0.61 J/m².", "The remaining notes are on the crystal's structure and ground state.", "Learned potentials relaxed some other structures of this formula and put them higher, and DFT didn't calculate them, so one may still be lower.", "The ground state's band edges weren't searched for again with spin–orbit coupling, so its gap with that may be too wide."]}, "run_times": {"this_property": ["The learned potential PET-OMat, first guess at the structure, which DFT may not use (36 atoms): 10 s on 4 vCPUs (Intel Xeon).", "The learned potential PET-OMat, screening and relaxations of candidate slabs, 4 runs: from 3.6 min (at most 128 atoms, 1 face) to 15 min (at most 128 atoms, 14 faces) on 16 vCPUs, summing to 29 min.", "r²SCAN relaxation in a fixed cell, 12 runs (cell with vacuum): from 35 s (72 atoms, 4 k-points, 5 steps) to 4.2 min (180 atoms, 3 k-points, 8 steps) on 16 vCPUs (AMD EPYC), summing to 19 min.", "r²SCAN single point, 20 runs: from 11 s (36 atoms, 24 k-points) to 1.8 min (180 atoms, 3 k-points, cell with vacuum) on 16 vCPUs (AMD EPYC), summing to 15 min.", "r²SCAN single point (36 atoms, 21 k-points): 27 s on 4 vCPUs (AMD EPYC).", "r²SCAN single point with band energies, 6 runs (cell with vacuum): from 88 s (108 atoms, 6 k-points, bands at 14 k-points) to 4.1 min (180 atoms, 3 k-points, bands at 11 k-points) on 16 vCPUs (AMD EPYC), summing to 16 min.", "r²SCAN single point with band energies, 2 runs (36 atoms, bands at 1 k-point): 19 s (12 k-points) and 21 s (18 k-points) on 4 vCPUs (AMD EPYC).", "HSE06 single point with band energies (36 atoms, 18 k-points, bands at 1 k-point): 3.7 min on 32 vCPUs (AMD EPYC).", "HSE06 single point, 6 runs (cell with vacuum): from 30 min (72 atoms, 4 k-points) to 1.8 h (108 atoms, 2 k-points) on 32 vCPUs, summing to 5.7 h.", "Together these used 204 vCPU-hours.", "These runs were for 6 cuts of its faces together."]}}